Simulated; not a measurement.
{"formula": "Sr3RhZn", "space_group": "Pmmn", "property": "Bader charges", "method": {"name": "r²SCAN, with Bader's analysis of the density", "program": "our DFT code", "known_error": "In our tests on over 100 crystals, our DFT code's and VASP's mean charges of an element differed by 0.01 e in the median, and by about 0.3 e at most, in perchlorates, where our DFT code's match a calculation with all the electrons."}, "notes": ["Sites are numbered by element in the order of the structure's list, and are given only where an element's atoms differ by 0.05 e or more.", "A Bader charge is not an oxidation state: in a salt it's usually smaller, and in an alloy it also counts how the atoms share the space.", "Our own script averages the atoms' charges, and gives any maximum of the density on a bond between two like atoms of a non-metal or metalloid to those atoms.", "Electrons between the atoms, as in an electride, count as an atom's unless the density has a maximum there."], "values": {"mean_charges_e": {"Sr": 1.15, "Rh": -2.19, "Zn": -1.25}, "charges_of_unlike_sites_e": {"Sr1": 1.09, "Sr2": 1.18}, "mean_basin_volumes_Å3": {"Sr": 25.6, "Rh": 45.5, "Zn": 42.6}}, "structure": {"origin_choice": 2, "cell": {"a": 4.387, "b": 10.529, "c": 7.136}, "sites": [["Sr", "2a", 0.25, 0.25, 0.2096], ["Sr", "4e", 0.25, 0.0634, 0.7599], ["Rh", "2b", 0.25, 0.75, 0.0965], ["Zn", "2b", 0.25, 0.75, 0.4398]], "relaxed_in": "r²SCAN", "starting_structure": "a calculated one from the Alexandria database"}, "ground_state": {"method": "r²SCAN", "program": "our DFT code", "energy_above_hull_meV_per_atom": 80, "magnetic_order": "none"}, "run_times": {"this_property": ["Our DFT code, r²SCAN single point with Bader charges (10 atoms, 288 k-points): 37 s on 4 vCPUs (AMD EPYC)."]}}